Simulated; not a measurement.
{"property": "local vibrational modes of a defect", "host": "bulk 2H-WSe₂", "formula": "WSe2", "defect": "O on a site of Se paired with Ta on a site of W", "symbol": "O_Se–Ta_W", "charge": "-1", "space_group_of_the_host": "P6_3/mmc", "series": ["Local modes of O on a site of Se paired with another defect, in bulk 2H-WSe₂", "Local modes of O_Se–Ta_W in bulk 2H-WSe₂, by charge", "Local modes of O_Se–Ta_W(-1) across hosts"], "method": "Every value is calculated by DFT, and not measured, in the plane-wave PAW program VASP 6.6.1, and is in the meta-GGA r²SCAN unless it's under another method's name. The cell has 72 sites, on the measured lattice (Schutte et al., Journal of Solid State Chemistry, 1987, doi:10.1016/0022-4596(87)90057-0), with one mean-value k-point, a cutoff of 500 eV and the PAW files O_GW_new, Se_GW, Ta_sv_GW and W_sv_GW. Its charge has a uniform background, and its forces no correction for that. Each run began with a rough one in PBEsol, from neutral atoms, whose mismatch in charge can set off a BRMIX warning there. The form and spin that it starts from were the lowest at this charge in HSE06, in a search of many sites, shapes and spins in our DFT code, on an earlier build, in which this charge is stable for some Fermi levels. That leaves out states whose carrier spreads into the host's bands. Such a search misses a lower form in about 4% of cases. r²SCAN relaxed that start, and moved the light atom (O#1) by ±0.02 Å along three axes. The other force constants began as the perfect supercell's in r²SCAN, with guessed springs for new bonds. Those that a local mode needs were then calculated, by further moves along it, until at least 95% of it lay along calculated moves. That analysis is by our own code. To compare methods, the screened hybrid HSE06 and the GGAs PBEsol and RPBE were each set to relax the defect in that cell, and to move it there along the highest of those modes, up to three (only the highest of a degenerate set), allowing for a small change in their shape. All keep that one lattice. Each method's own would change its values. There is no dispersion term, spin–orbit coupling, temperature or zero-point expansion of the lattice.", "lab_check": "For modes of heavier atoms, r²SCAN passed a check against 45 measured lines in semiconductors, with none in an oxide. It found no mode for one. Its harmonic values of the rest were 2.0% off on average and 9% at worst, and its changes between defects in one host were 8% off, with the right sign in 269 of the 270 that were over 3%. HSE06 was about 2% off, and PBEsol and RPBE 3 to 4% too low. Over both H and heavier atoms, 45 isotope shifts were 4.6% off. Most of the measured lines were read in abstracts, reviews and tables, and no mode in a gap of the host's bands was among them.", "known_error": "In 95 defects in oxides, nitrides and other crystals with wide gaps, a cell of about twice this size changed local modes by 0.5% on average and 2.6% at most, but for one that relaxed otherwise. A 2×2×2 k-mesh changed those of about 120 defects by 0.2% on average and 3% at most. Harder PAW files at 950 eV changed 115 defects' modes by 0.5% on average and 7% at most. Moving every atom changed three defects' by at most 0.2%. A mode near a band's edge can count as local in one cell and not in another, and one can be missed if it's weakly localised, above all in a gap, or if it lies mostly on a displaced neighbour. Under 1,000 cm⁻¹ HSE06's values, which come from its forces, are now and then rough. ", "definitions": "A local mode here lies outside the perfect crystal's phonon bands (over 1% above their top, or in a gap and 2.5% clear of them), and has at least 30% of its kinetic energy on the light atoms and their neighbours. The defect's other atoms may have modes of their own, which are given apart, and only where they were calculated and lie over 2% above the bands. The point group is that of the atoms within about 3 Å of the defect, to 0.05 Å. Modes that it makes degenerate are given as one, at their mean, since the cell's shape and its k-points can split them, and can lower the point group too. Wavenumbers are harmonic unless they're called anharmonic, and are for each element's commonest isotope. Whether a mode shows in infrared absorption or Raman scattering isn't calculated. A light atom's force constants and own wavenumbers are with every other atom held, along its three principal axes, and aren't lines of a spectrum. Its quartiles are those of the wavenumbers among which its kinetic energy along that axis is shared once all atoms move. Inside the host's bands these are rough, since they rest mostly on the perfect crystal's force constants, and are no sharp lines. A small v is a vacancy.", "structure_in_r²SCAN": {"shape": "One Ta lies on a 6-fold site of W, with 1 O at 2.08 Å, 5 Se at 2.56 to 2.57 Å and 4 W at 3.10 to 3.28 Å. One O lies 0.66 Å from a 3-fold site of Se, with 2 W at 2.07 Å and 1 Ta at 2.08 Å. Those two atoms are 2.08 Å apart.", "point_group": "Cs", "atoms_Å": {"O#1": "0.000 0.000 0.000", "W#2": "-0.017 1.782 -1.049", "W#3": "1.538 -0.904 -1.048", "Ta#4": "-1.567 -0.904 -1.027", "Se#5": "-0.001 -0.003 -2.852"}, "largest_force_left_eV/Å": 0.009}, "electrons_in_r²SCAN": {"net_spin_μB": 0, "least_gap_within_one_spin_at_the_k_point_eV": 1.52, "energies_of_other_net_spins_above_it_unrelaxed_eV": {"2 μB": 1.54}}, "top_of_the_host's_phonon_bands_in_r²SCAN": "313 cm⁻¹, from the force constants of a perfect cell of 120 sites. Those lack the long-range field of the longest longitudinal optical waves, which may lie higher, or in a gap. Without that field a gap among the optical bands can also close, and a mode in it then isn't listed.", "local_modes": [{"r²SCAN_wavenumber_cm⁻¹": 521, "degeneracy": 1, "lies": "67% above the host's phonon bands", "shares_of_its_kinetic_energy": {"O#1": 0.94}, "moves_for_a_longest_of_1": {"O#1": "-0.02 -0.01 1.00"}, "changes_of_bonds_with_those_moves": {"O#1–W#2": 0.55, "O#1–W#3": 0.56, "O#1–Ta#4": 0.51}, "direction_of_O#1's_move": "2° from the c axis", "isotopes_in_r²SCAN": [{"change": "¹⁸O in place of ¹⁶O at O#1", "wavenumber_cm⁻¹": 493, "shift_cm⁻¹": -28.0}], "by_method_cm⁻¹": {"r²SCAN": 521, "HSE06": 531, "PBEsol": 509, "RPBE": 497}, "methods'_range_as_%_of_their_mean": 6.6}, {"r²SCAN_wavenumber_cm⁻¹": 488, "degeneracy": 1, "lies": "56% above the host's phonon bands", "shares_of_its_kinetic_energy": {"O#1": 0.96, "W#3": 0.02}, "moves_for_a_longest_of_1": {"O#1": "-0.65 0.76 -0.01"}, "changes_of_bonds_with_those_moves": {"O#1–W#2": -0.7, "O#1–W#3": 0.85, "O#1–Ta#4": -0.17}, "direction_of_O#1's_move": "90° from the c axis", "isotopes_in_r²SCAN": [{"change": "¹⁸O in place of ¹⁶O at O#1", "wavenumber_cm⁻¹": 462, "shift_cm⁻¹": -26.7}], "by_method_cm⁻¹": {"r²SCAN": 488, "HSE06": 495, "PBEsol": 485, "RPBE": 471}, "methods'_range_as_%_of_their_mean": 5.0}, {"r²SCAN_wavenumber_cm⁻¹": 485, "degeneracy": 1, "lies": "55% above the host's phonon bands", "shares_of_its_kinetic_energy": {"O#1": 0.96, "Ta#4": 0.02}, "moves_for_a_longest_of_1": {"O#1": "0.76 0.65 0.03"}, "changes_of_bonds_with_those_moves": {"O#1–W#2": -0.57, "O#1–W#3": -0.28, "O#1–Ta#4": 0.91}, "direction_of_O#1's_move": "88° from the c axis", "isotopes_in_r²SCAN": [{"change": "¹⁸O in place of ¹⁶O at O#1", "wavenumber_cm⁻¹": 459, "shift_cm⁻¹": -26.7}], "by_method_cm⁻¹": {"r²SCAN": 485, "HSE06": 492, "PBEsol": 478, "RPBE": 465}, "methods'_range_as_%_of_their_mean": 5.7}, {"r²SCAN_wavenumber_cm⁻¹": 159, "degeneracy": 1, "lies": "in the gap between the host's phonon bands, from 147 to 175 cm⁻¹", "motion": "It's mostly a motion of other atoms, with under a tenth of its kinetic energy on O#1.", "shares_of_its_kinetic_energy": {"Ta#4": 0.22, "W#2": 0.2, "W#3": 0.2, "Se#5": 0.06}, "moves_for_a_longest_of_1": {"O#1": "-0.03 0.00 -0.69", "W#2": "-0.02 0.95 -0.06", "W#3": "0.82 -0.49 -0.08", "Ta#4": "-0.88 -0.46 -0.06", "Se#5": "0.09 0.05 0.80"}, "changes_of_bonds_with_those_moves": {"O#1–W#2": 0.5, "O#1–W#3": 0.53, "O#1–Ta#4": 0.53}}], "light_atoms_in_r²SCAN": [{"atom": "O#1", "neighbours_Å": {"W#2": 2.068, "W#3": 2.069, "Ta#4": 2.08}, "principal_axes": [{"axis": "-0.03 -0.01 1.00", "force_constant_eV/Å²": 15.1, "own_wavenumber_cm⁻¹": 507, "quartiles_cm⁻¹": [520, 520, 520]}, {"axis": "-0.69 0.72 -0.01", "force_constant_eV/Å²": 13.5, "own_wavenumber_cm⁻¹": 479, "quartiles_cm⁻¹": [490, 490, 490]}, {"axis": "0.72 0.69 0.03", "force_constant_eV/Å²": 13.4, "own_wavenumber_cm⁻¹": 476, "quartiles_cm⁻¹": [490, 490, 490]}]}], "bonds_by_method_Å": {"mean from O#1 to W#2 and W#3": {"r²SCAN": 2.069, "HSE06": 2.063, "PBEsol": 2.064, "RPBE": 2.087}}, "host_crystal": {"primitive_cell_Å": ["3.2820 0.0000 0.0000", "-1.6410 2.8423 0.0000", "0.0000 0.0000 12.9600"], "supercell_matrices": {"72 sites": [[-2, 2, 0], [-4, -2, 0], [1, 0, 1]]}}, "run_times": ["r²SCAN relaxation, force constants and local modes, in VASP, in the small cell (72 atoms): 3,580 s on 16 vCPUs (Intel Xeon).", "HSE06 relaxation and displacements, in VASP, in the small cell (72 atoms): 6,393 s on 32 vCPUs (AMD EPYC).", "PBEsol relaxation and displacements, in VASP, in the small cell (72 atoms): 1,308 s on 16 vCPUs (Intel Xeon).", "RPBE relaxation and displacements, in VASP, in the small cell (72 atoms): 1,059 s on 16 vCPUs (AMD EPYC).", "r²SCAN single point at another spin, in VASP, in the small cell (72 atoms): 163 s on 32 vCPUs (Intel Xeon)."]}